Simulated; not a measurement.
{"formula": "SrCa2ZnF8", "space_group": "P2/m", "property": "refractive index and optical absorption", "method": {"name": "r²SCAN by independent particles, moved to HSE06's gap, without excitons, local fields, phonons or spin–orbit coupling", "program": "our DFT code", "known_error": "In our tests on 54 crystals with direct gaps over 1.2 eV, it missed the refractive index measured below the gap by 3% on average, while Abbe numbers were about a quarter too high, and absorption near the edge was often only half the measured."}, "notes": ["The onsets rest on HSE06's gap, which is too narrow in such halides, and leave out excitons, which lower a real edge and so take back part of that error. In our tests on five, that gap lay from 1.5 eV under the measured edge of absorption to 0.3 above it.", "The remaining notes are on the crystal's structure and ground state.", "The gap of a halide in r²SCAN is typically 25 to 35% too narrow, by our tests."], "structure": {"cell": {"a": 3.96, "b": 7.546, "c": 5.394, "beta": 94.49}, "sites": [["Sr", "1a", 0, 0, 0], ["Ca", "2l", 0.5, 0.2639, 0.5], ["Zn", "1b", 0, 0.5, 0], ["F", "2m", 0.4885, 0, 0.7345], ["F", "2n", 0.4381, 0.5, 0.2313], ["F", "4o", 0.0345, 0.2755, 0.753]], "relaxed_in": "r²SCAN", "starting_structure": "a calculated one from the Alexandria database"}, "values": {"refractive_index_at_long_wavelengths": 1.48, "electronic_permittivity": 2.2, "refractive_index_at_589_nm": 1.49, "refractive_index_at_589_nm_by_polarisation": {"at 32° from a": 1.48, "along b": 1.49, "at 37° from c": 1.49}, "birefringence_at_long_wavelengths": 0.011, "birefringence_at_589_nm": 0.012, "abbe_number": 98, "onset_of_direct_absorption_at_1_per_μm_eV": 8.37, "onset_above_band_gap_eV": 0.62, "onset_of_direct_absorption_at_10_per_μm_eV": 8.83, "direct_absorption_at_589_nm_per_μm": 0, "efficiency_of_an_ideal_solar_cell_0.5_μm_thick_by_direct_absorption_percent": 0.0}, "ground_state": {"method": "r²SCAN", "program": "our DFT code", "energy_above_hull_meV_per_atom": 68, "magnetic_order": "none"}, "repeats": [{"of": "an absorption spectrum", "report": ["Optical spectrum by independent particles, in VASP with r²SCAN, on the structure that r²SCAN relaxed in our DFT code, without excitons, local fields, phonons or spin–orbit coupling. It takes from our DFT code what the highest bands add to ε₁. VASP's own direct gap at our DFT code's k-point is 6.23 eV, against 6.24 in our DFT code. VASP's spectrum is moved to the first run's gaps in HSE06, which weren't repeated here. VASP's usual k-meshes left some of the spectrum's values unsettled, so they are all from a denser run.", "It gives: Kane energy of the transition across the least direct gap, 0.00 eV; photon energy at which absorption reaches 1 per μm, 8.39 eV; height of the onset of absorption above the band gap, 0.64 eV; absorption coefficient at 589 nm, 0.00 per μm; spread of the onset of absorption between polarisations, 0.33 eV; refractive index at 589 nm, 1.49; birefringence at 589 nm, 0.013; electronic permittivity by independent particles, 2.21; Abbe number, 100.3; long-wave birefringence by independent particles, 0.012; limiting solar efficiency of a film 500 nm thick, 0.0%."]}], "notes_on_the_results": {"notes": ["Every transition is moved up by 1.62 eV, which makes the least direct gap 7.86 eV, as in HSE06. The band gap in HSE06 is 7.75 eV, and without phonons nothing is absorbed between the two.", "The transition across r²SCAN's least direct gap, at Γ, is forbidden or nearly so: its Kane energy 2|p|²/m is under 0.01 eV. The first transition at that point whose mean Kane energy is 1 eV or more lies 0.53 eV higher.", "Direct absorption that is under 1 per μm, but can still matter in a thick piece, begins at the least direct gap of 7.86 eV.", "Some polarisation reaches 1 per μm at 8.22 eV, and at 8.56 eV all of them do, a spread of 0.34 eV. The first polarisation lies at 7° from a and the last along b, 90° apart.", "Up to 15 eV, the mean ε₂, smoothed by 0.1 eV, has peaks of 0.76 at 9.6 eV and 2.9 at 12.6 eV."]}, "run_times": {"this_property": ["Our DFT code, HSE06 single point with band energies (12 atoms, 45 k-points, bands at 8 k-points): 13 s on 16 vCPUs (AMD EPYC).", "Our DFT code, r²SCAN single point with independent-particle optics (12 atoms, 108 k-points, 102 bands, k·p interpolation between the k-points): 72 s on 4 vCPUs (AMD EPYC).", "Our DFT code, r²SCAN single point with independent-particle optics (12 atoms, 108 k-points, 1 k-point for the optics, 40 empty bands): 18 s on 4 vCPUs (AMD EPYC).", "Together these used 9.5 vCPU-minutes."]}}